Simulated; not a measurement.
{"formula": "NaLi3TiS4", "space_group": "P-43m", "property": "relaxed structure and formation energy", "method": {"name": "r²SCAN", "program": "dft", "known_error": "On compounds other than oxides and halides in our tests, it missed measured formation enthalpies by 0.06 eV per atom and volumes by 1.6% on average. Its competing phases and elements may have used any of our builds. Put on one zero, their energies agreed within 0.13 meV per atom in nine of ten, but about one magnetic run in fifty ended in another state."}, "notes": ["A learned potential took the relaxation's first steps, and DFT finished it. No distortion of lower symmetry was looked for, except any that an order of spins or orbitals brings, so the crystal may be unstable against one.", "The hull is built from a list of measured and predicted phases of these elements, in the same method. Most of those were relaxed by a learned potential and then loosely by DFT, which in a few left the potential's cell as it was.", "In our tests the cohesive energies of 22 transition metals missed by 0.4 eV per atom on average, and a compound carries its elements' errors in proportion.", "Our list of phases has no other structure of this formula, so none was compared.", "The gap in r²SCAN is typically 20 to 30% too narrow, by our tests."], "values": {"formation_energy_eV_per_atom": -1.504, "energy_above_hull_meV_per_atom": 23, "cohesive_energy_eV_per_atom": 3.98, "band_gap_eV": 2.97, "gap_is_direct": false, "least_direct_gap_eV": 3.18, "density_g_per_cm3": 1.77, "volume_Å3_per_atom": 22.89, "magnetic_order": "none", "dimensions_of_bonding": 3, "is_polar": false, "nearest_neighbours_Å": {"Ti–S": 2.25, "Li–S": 2.47, "Na–S": 2.86}, "neighbours": {"Na": "4 S at 2.86 Å [NaS₄ tetrahedron]", "Li": "4 S at 2.47 Å [LiS₄ tetrahedron, angles 96 to 117°]", "Ti": "4 S at 2.25 Å [TiS₄ tetrahedron]", "S": "1 Ti at 2.25 Å, 3 Li at 2.47 Å and 1 Na at 2.86 Å"}, "shortest_distances_of_other_pairs_Å": {"Li–Ti": 2.95}, "lowest_mixture_of_other_formulas": [{"formula": "Li2TiS3", "space_group": "C2/m", "share_of_atoms": 0.4, "formation_energy_eV_per_atom": -1.552, "structure_is_from": "Alexandria"}, {"formula": "Na5Li3Ti2S8", "space_group": "C2/c", "share_of_atoms": 0.4, "formation_energy_eV_per_atom": -1.508, "structure_is_from": "the Materials Project"}, {"formula": "Li2S", "space_group": "Fm-3m", "share_of_atoms": 0.2, "formation_energy_eV_per_atom": -1.511, "structure_is_from": "the Materials Project"}], "energy_above_that_mixture_meV_per_atom": 23}, "structure": {"cell": {"a": 5.906}, "sites": [["Na", "1a", 0, 0, 0], ["Li", "3c", 0, 0.5, 0.5], ["Ti", "1b", 0.5, 0.5, 0.5], ["S", "4e", 0.2801, 0.2801, 0.2801]], "relaxed_in": "r²SCAN", "before_relaxation": {"source": "a calculated one, made by putting other elements into a structure from the Materials Project or the Crystallography Open Database and relaxing it with the learned potential PET-OMat", "space_group": "P-43m", "cell": {"a": 5.931}, "sites": [["Na", "1a", 0, 0, 0], ["Li", "3c", 0, 0.5, 0.5], ["Ti", "1b", 0.5, 0.5, 0.5], ["S", "4e", 0.2801, 0.2801, 0.2801]]}}, "notes_on_the_results": {"notes": ["Through its 4 S, Na shares corners with 12 Li and 4 Ti. Through its 4 S, Li shares edges with 2 Ti, and corners with 4 Na and 8 Li (Li–S–Li 115°). Through its 4 S, Ti shares edges with 6 Li, and corners with 4 Na.", "The formation energy is relative to bcc Na, bcc Li, ω-Ti (lower in r²SCAN than its usual form) and orthorhombic S₈.", "No moments survive from a start with parallel spins.", "The band gap is indirect, from M to Γ. The least direct gap lies at M."]}, "run_times": {"relaxation_and_ground_state": ["The learned potential PET-MAD, first guess at the structure, which DFT may not use (9 atoms): 13 s on 4 vCPUs (AMD EPYC).", "r²SCAN single point, 2 runs (9 atoms): 4 s (54 k-points, spin-polarised) and 4 s (256 k-points) on 4 vCPUs (AMD EPYC).", "r²SCAN relaxation (9 atoms, 54 k-points, 3 steps): 6 s on 4 vCPUs (AMD EPYC).", "r²SCAN single point with band energies, 2 runs (9 atoms, 54 k-points): 4 s (bands at 19 k-points) and 4 s (bands at 10 k-points) on 4 vCPUs (AMD EPYC).", "Together these used 2.3 vCPU-minutes."]}}